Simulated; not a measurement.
{"formula": "K5AlGe8", "space_group": "R-3m", "property": "spin–orbit splittings at the band edges", "method": {"name": "r²SCAN with spin–orbit coupling", "program": "dft", "known_error": "In our tests on 11 semiconductors with no atom heavier than tellurium, r²SCAN's split-off energies were typically 5% under the measured ones (in Carrier and Wei, arXiv:cond-mat/0403409), while its gaps are usually too narrow, and its spin splittings have had only one test against measurement (Sakano et al., arXiv:1205.3005)."}, "notes": ["The bands, and so the gap, were made self-consistent with spin–orbit coupling, with no atom moved.", "The crystal has an inversion, which with time reversal keeps every level twofold, so no band's spins are split.", "Coordinates of k are in the reciprocal axes of the conventional cell.", "The remaining notes are on the crystal's structure and ground state.", "The gap in r²SCAN is typically 20 to 30% too narrow, by our tests."], "values": {"r²SCAN_gap_without_the_coupling_eV": 1.43, "r²SCAN_gap_with_the_coupling_eV": 1.43, "valence_top_at": "zone-boundary point k = (0, 0.5, 1)", "conduction_bottom_at": "zone-boundary point k = (0.5, 0, 0.5)", "valence_spin_splitting_meV": 0, "valence_spin_splitting_coefficient_α_eV_Å": 0, "conduction_spin_splitting_meV": 0, "conduction_spin_splitting_coefficient_α_eV_Å": 0}, "structure": {"cell": {"a": 6.562, "c": 33.096}, "sites": [["K", "3a", 0, 0, 0], ["K", "6c", 0, 0, 0.1771], ["K", "6c", 0, 0, 0.2776], ["Al", "3b", 0, 0, 0.5], ["Ge", "6c", 0, 0, 0.3767], ["Ge", "18h", 0.1371, 0.8629, 0.5644]], "relaxed_in": "r²SCAN", "starting_structure": "a guess, made by putting other elements into a structure that a learned potential had relaxed, and scaling its cell"}, "ground_state": {"method": "r²SCAN", "program": "dft", "energy_above_hull_meV_per_atom": 38, "magnetic_order": "none"}, "notes_on_the_results": {"notes": ["Without the coupling, neither edge is a threefold level that lies clear of the other bands, so no split-off energy is given."]}, "run_times": {"this_property": ["r²SCAN+SOC single point with band energies (14 atoms, 36 k-points, with a search for the band edges over many further k-points): 22 s on 16 vCPUs (Intel Xeon)."]}}